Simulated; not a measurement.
{"material": "amorphous SiO₂/largely crystalline HfO₂ with an oxide layer of 50% V and 50% Y", "family": "dipole layers between amorphous silica and largely crystalline hafnia", "design": {"dopant": "V", "codopant": "Y", "share": 50}, "added_cations_1e14_per_cm2": {"V": 3.63, "Y": 3.63}, "method": "Learned potentials made this structure. NEP89 quenched the two films, and PET-MAD relaxed them, and then, with every mass set to 25 u, melted the middle of the stack at 5000 K, held it at 3200 K for 4.5 ps, cooled it to 1400 K in 9 ps and then to 100 K, and relaxed it. r²SCAN at 500 eV (PAW, Γ point, dipole correction) then relaxed it for up to 12 steps, towards 0.12 eV/Å. Atoms tagged 0 stayed where the potentials put them, and those tagged 2 moved as one body. The undoped stacks' and crystalline oxides' values were calculated beforehand in the DFT code, with the same PAW files. A threshold shift is the vacuum step of a blank, which is the same stack with a layer of HfO₂, less this stack's.", "check_against_measurements": "This method missed its check: for six elements, differences between mean shifts were 0.32 V off, where 0.25 was allowed and predicting no change gives 0.44. That supports a large change's direction, and not its size. The other quantities are unchecked. No measured shift was compared for V. Measured with Y alone, in other stacks: −0.14 V for 0.1 nm of its oxide, and −0.22 V for 0.7 nm (Zheng et al., IEEE Transactions on Electron Devices, 2022).", "limits": "There is no silicon channel, gate metal or fixed charge, and the layer was put at the interface by hand. The potentials have no explicit long-range electrostatics. PET-MAD's energies favour large dipoles more than r²SCAN's do, so it probably exaggerates differences between layers. The slab's free faces can set its gap. The melt's height is fixed by an assumed volume for each oxide, which the added thickness mostly repeats.", "note": "This is one small glass. Its step scatters from glass to glass by 0.6 to 1.2 V, depending on the layer, so only the mean of many is a prediction. A state's shares are as the DFT code divides it among the atoms, and another division would give other shares.", "zero_of_the_shifts": "The blank only adds HfO₂ to HfO₂, which should shift nothing, yet its vacuum step lies 0.26 ± 0.05 V from that of the stack with no layer, for an unknown cause. So the zero of these shifts is unsure by about that much, and those from the blank were mostly more negative than the measured ones. This layer's mean shift is negative from the blank and positive from the stack with no layer, so the calculation doesn't show which way it moves a threshold.", "threshold_shift_of_all_cells_V": {"mean": -0.261, "standard_error": 0.068, "cells": 127, "mean_from_the_stack_with_no_layer": 0.007}, "r2SCAN": {"vacuum_step_hafnia_less_silica_eV": -0.357, "slab_gap_eV": 1.409, "highest_filled_state_shares": {"Si": 0.0, "O": 0.96, "Hf": 0.04, "Y": 0.0, "V": 0.0}, "lowest_empty_state_shares": {"Si": 0.01, "O": 0.24, "Hf": 0.0, "Y": 0.0, "V": 0.75}, "threshold_shift_V": -1.556, "largest_force_left_eV_per_angstrom": 0.118, "dopants": {"V": {"effective_coordination_number": 3.93, "oxygen_bond_angstrom": 1.726, "share_of_its_oxygens_on_Si": 0.25, "share_of_its_oxygens_on_Hf": 0.56}, "Y": {"effective_coordination_number": 5.22, "oxygen_bond_angstrom": 2.269, "share_of_its_oxygens_on_Si": 0.42, "share_of_its_oxygens_on_Hf": 0.53}}, "Si_O_Si_bridges": 41, "oxygens_on_one_Si": 14, "O_O_bonds": 0}, "structure_from_the_learned_potentials": {"cell_angstrom": [10.5, 10.5, 30.0], "elements": "Si Si O O O O Si Si O Si Si Si O O Si O O O O O Si Si Si O Si Si O O Si Si O Si O O O O O Si Si O O O O O O O O O O O Si O Si O O O Si O O O Si O O O O O O O O Si Si O O O O O O O O Hf Hf O Hf Hf O O Hf O O Hf Hf O O O Hf O O O O O O O Hf O O Hf Hf Hf Hf O O Hf Hf O O O Hf Hf O O O O O O Hf O O Hf Hf O O O O Hf O O Hf O O O Hf O Hf O O O Y Y O V O O O O Y O O V V O O O Y O O O O V", "tags": "010100010111011111010101011000001110111100011011101101011010000110011010122222112222222112211212121211111112222112212221112122121212211111221111111111111111111111111111", "positions_angstrom": [[0.085, 1.847, 6.476], [0.925, 7.928, 9.376], [5.733, 1.923, 9.138], [1.527, 3.101, 11.212], [9.48, 2.924, 5.844], [9.494, 8.159, 6.416], [8.336, 3.964, 6.471], [2.979, 0.031, 12.294], [6.788, 7.422, 6.186], [3.07, 2.996, 11.53], [6.852, 1.173, 10.016], [0.829, 1.195, 15.455], [6.843, 3.628, 5.897], [1.172, 8.125, 11.008], [7.09, 5.794, 12.044], [3.498, 4.13, 12.651], [4.466, 1.008, 15.411], [8.863, 4.493, 14.881], [8.656, 5.58, 6.367], [7.954, 6.155, 10.74], [0.212, 9.227, 6.767], [0.224, 4.001, 11.434], [4.4, 2.756, 8.743], [5.559, 8.285, 14.43], [8.275, 7.118, 6.847], [8.803, 7.274, 9.911], [1.466, 0.089, 11.815], [4.267, 8.167, 5.404], [3.259, 9.254, 6.154], [3.869, 7.798, 8.523], [1.657, 8.867, 6.043], [5.261, 3.991, 6.158], [3.567, 9.202, 16.208], [4.724, 5.82, 14.157], [0.64, 7.675, 13.396], [4.216, 2.88, 5.533], [5.481, 5.745, 11.71], [6.643, 1.549, 13.229], [4.18, 5.65, 12.656], [3.802, 3.273, 10.138], [1.594, 2.156, 5.926], [10.28, 0.24, 6.28], [2.362, 7.375, 8.951], [4.842, 7.983, 9.778], [3.215, 9.76, 13.691], [8.092, 7.309, 8.468], [6.433, 10.122, 9.778], [3.442, 1.673, 12.406], [8.372, 1.538, 9.561], [3.715, 9.208, 7.725], [8.614, 3.604, 13.526], [9.02, 8.593, 10.803], [5.203, 6.975, 6.083], [5.584, 2.643, 13.684], [8.313, 3.641, 8.052], [6.282, 8.631, 11.802], [5.361, 9.249, 10.613], [0.012, 2.103, 8.077], [10.298, 6.774, 9.377], [4.516, 6.73, 7.523], [3.172, 1.799, 6.204], [5.078, 5.465, 5.458], [3.427, 1.845, 7.814], [0.631, 5.552, 11.73], [9.832, 3.723, 10.127], [3.462, 0.288, 5.647], [4.916, 3.97, 7.77], [4.078, 10.049, 11.164], [6.756, 1.467, 11.606], [9.313, 2.744, 8.945], [1.373, 6.936, 12.13], [0.502, 9.185, 8.385], [1.588, 0.5, 16.782], [4.343, 4.285, 22.783], [1.866, 2.53, 24.541], [4.675, 6.035, 24.595], [9.925, 2.527, 24.595], [1.866, 6.032, 24.541], [6.287, 0.029, 13.759], [0.666, 6.906, 18.318], [3.232, 9.532, 23.068], [7.115, 9.533, 24.539], [5.82, 7.781, 24.169], [0.568, 4.277, 24.17], [4.342, 0.783, 22.784], [1.815, 7.782, 22.582], [0.568, 7.778, 24.169], [1.935, 3.435, 18.055], [3.161, 9.193, 20.949], [0.571, 0.778, 24.171], [8.483, 9.53, 23.068], [9.132, 2.619, 18.571], [6.722, 1.124, 19.159], [9.595, 0.779, 22.783], [5.789, 2.682, 18.47], [7.065, 7.778, 22.582], [2.446, 6.529, 15.417], [1.866, 9.53, 24.541], [9.425, 5.114, 17.872], [7.117, 6.033, 24.542], [6.867, 3.19, 16.883], [4.612, 8.963, 18.614], [5.593, 5.035, 20.656], [3.741, 4.048, 15.911], [4.324, 1.508, 17.908], [3.559, 7.625, 19.752], [9.351, 4.26, 19.89], [3.231, 6.034, 23.068], [5.818, 0.781, 24.17], [4.674, 9.531, 24.594], [7.113, 2.53, 24.54], [0.685, 1.916, 18.404], [6.128, 7.787, 17.695], [9.926, 6.028, 24.593], [1.815, 4.281, 22.585], [10.156, 7.986, 19.82], [8.482, 2.528, 23.069], [8.482, 6.029, 23.067], [4.672, 2.534, 24.596], [5.482, 6.685, 19.514], [10.06, 0.364, 19.345], [7.441, 7.106, 16.432], [9.593, 4.277, 22.784], [0.464, 5.554, 19.905], [3.232, 2.533, 23.068], [7.065, 0.78, 22.583], [7.72, 8.053, 18.961], [5.817, 4.282, 24.171], [8.762, 3.569, 16.782], [7.062, 4.282, 22.585], [0.598, 3.095, 20.154], [1.815, 0.783, 22.583], [9.593, 7.78, 22.78], [2.193, 4.405, 19.728], [1.888, 8.564, 18.738], [3.481, 5.907, 20.961], [3.278, 10.419, 18.008], [8.572, 2.67, 21.044], [4.344, 7.783, 22.781], [9.925, 9.528, 24.594], [8.352, 0.961, 20.138], [8.403, 6.129, 20.859], [3.775, 2.624, 14.529], [8.409, 9.523, 20.991], [7.569, 4.334, 12.537], [0.312, 10.433, 14.568], [10.202, 9.559, 12.395], [8.974, 6.89, 15.133], [8.467, 8.941, 13.954], [8.552, 7.847, 20.357], [8.094, 2.083, 13.813], [0.137, 7.54, 16.472], [10.235, 2.126, 16.29], [4.367, 3.714, 19.799], [1.082, 9.793, 20.547], [1.85, 2.134, 14.646], [7.43, 6.806, 13.273], [6.853, 8.641, 13.426], [4.923, 9.862, 15.303], [10.02, 3.442, 12.763], [6.047, 9.622, 16.525], [2.505, 6.131, 18.548], [1.673, 8.709, 15.207], [4.786, 6.504, 16.891], [2.97, 6.662, 12.292], [2.115, 0.794, 19.377], [6.947, 4.162, 19.558], [3.872, 5.754, 15.705]]}, "structure_after_r2SCAN": {"cell_angstrom": [10.5, 10.5, 30.0], "elements": "Si Si O O O O Si Si O Si Si Si O O Si O O O O O Si Si Si O Si Si O O Si Si O Si O O O O O Si Si O O O O O O O O O O O Si O Si O O O Si O O O Si O O O O O O O O Si Si O O O O O O O O Hf Hf O Hf Hf O O Hf O O Hf Hf O O O Hf O O O O O O O Hf O O Hf Hf Hf Hf O O Hf Hf O O O Hf Hf O O O O O O Hf O O Hf Hf O O O O Hf O O Hf O O O Hf O Hf O O O Y Y O V O O O O Y O O V V O O O Y O O O O V", "tags": "010100010111011111010101011000001110111100011011101101011010000110011010122222112222222112211212121211111112222112212221112122121212211111221111111111111111111111111111", "positions_angstrom": [[0.085, 1.847, 6.476], [0.925, 7.927, 9.374], [5.733, 1.923, 9.138], [1.519, 3.053, 11.239], [9.48, 2.924, 5.844], [9.494, 8.159, 6.416], [8.336, 3.964, 6.471], [2.996, 0.011, 12.285], [6.788, 7.422, 6.186], [3.069, 2.978, 11.528], [6.854, 1.159, 10.002], [0.834, 1.156, 15.455], [6.843, 3.628, 5.897], [1.187, 8.108, 11.003], [7.1, 5.778, 12.032], [3.509, 4.118, 12.632], [4.476, 0.984, 15.408], [8.826, 4.484, 14.888], [8.656, 5.58, 6.367], [7.986, 6.142, 10.742], [0.212, 9.227, 6.767], [0.238, 3.99, 11.432], [4.4, 2.756, 8.743], [5.579, 8.256, 14.445], [8.275, 7.118, 6.847], [8.814, 7.266, 9.906], [1.484, 0.065, 11.804], [4.267, 8.167, 5.404], [3.259, 9.254, 6.154], [3.869, 7.798, 8.523], [1.657, 8.867, 6.043], [5.261, 3.991, 6.158], [3.592, 9.159, 16.209], [4.773, 5.784, 14.131], [0.68, 7.633, 13.389], [4.216, 2.88, 5.533], [5.498, 5.722, 11.671], [6.664, 1.524, 13.216], [4.21, 5.626, 12.635], [3.782, 3.268, 10.128], [1.594, 2.156, 5.926], [10.28, 0.24, 6.28], [2.362, 7.375, 8.951], [4.843, 7.978, 9.776], [3.237, 9.737, 13.674], [8.092, 7.309, 8.468], [6.439, 10.108, 9.752], [3.446, 1.657, 12.396], [8.37, 1.535, 9.542], [3.715, 9.208, 7.725], [8.606, 3.607, 13.526], [9.041, 8.583, 10.792], [5.203, 6.975, 6.083], [5.584, 2.602, 13.656], [8.313, 3.641, 8.052], [6.281, 8.624, 11.808], [5.376, 9.242, 10.61], [0.012, 2.103, 8.077], [10.305, 6.768, 9.362], [4.516, 6.73, 7.523], [3.172, 1.799, 6.204], [5.078, 5.465, 5.458], [3.427, 1.845, 7.814], [0.687, 5.534, 11.681], [9.842, 3.712, 10.128], [3.462, 0.288, 5.647], [4.916, 3.97, 7.77], [4.097, 10.058, 11.145], [6.786, 1.426, 11.596], [9.313, 2.744, 8.945], [1.41, 6.914, 12.116], [0.502, 9.185, 8.385], [1.603, 0.459, 16.769], [4.335, 4.286, 22.784], [1.859, 2.531, 24.542], [4.668, 6.036, 24.596], [9.918, 2.528, 24.596], [1.859, 6.033, 24.542], [6.339, 0.007, 13.759], [0.674, 6.913, 18.321], [3.225, 9.533, 23.069], [7.108, 9.534, 24.54], [5.813, 7.782, 24.17], [0.561, 4.278, 24.171], [4.335, 0.784, 22.785], [1.808, 7.783, 22.583], [0.56, 7.779, 24.17], [1.915, 3.426, 18.035], [3.158, 9.196, 20.944], [0.564, 0.779, 24.171], [8.476, 9.532, 23.068], [9.112, 2.588, 18.569], [6.711, 1.138, 19.175], [9.588, 0.78, 22.784], [5.763, 2.672, 18.47], [7.058, 7.779, 22.583], [2.517, 6.505, 15.397], [1.859, 9.531, 24.542], [9.361, 5.078, 17.843], [7.109, 6.034, 24.543], [6.84, 3.188, 16.882], [4.601, 8.93, 18.607], [5.566, 4.999, 20.679], [3.774, 4.013, 15.888], [4.313, 1.484, 17.905], [3.55, 7.613, 19.776], [9.321, 4.252, 19.872], [3.224, 6.035, 23.069], [5.81, 0.782, 24.171], [4.667, 9.532, 24.595], [7.106, 2.531, 24.54], [0.679, 1.901, 18.409], [6.115, 7.769, 17.734], [9.918, 6.03, 24.593], [1.808, 4.282, 22.586], [10.135, 7.977, 19.811], [8.474, 2.529, 23.07], [8.475, 6.03, 23.068], [4.665, 2.535, 24.597], [5.461, 6.652, 19.53], [10.058, 0.358, 19.358], [7.473, 7.219, 16.45], [9.585, 4.278, 22.785], [0.443, 5.542, 19.859], [3.225, 2.534, 23.068], [7.058, 0.781, 22.584], [7.663, 8.031, 19.042], [5.81, 4.283, 24.172], [8.742, 3.51, 16.781], [7.055, 4.284, 22.586], [0.59, 3.093, 20.138], [1.808, 0.784, 22.584], [9.586, 7.781, 22.781], [2.179, 4.395, 19.71], [1.88, 8.558, 18.754], [3.458, 5.893, 20.963], [3.268, 10.399, 18.016], [8.572, 2.665, 21.04], [4.336, 7.784, 22.782], [9.918, 9.53, 24.595], [8.346, 0.956, 20.142], [8.421, 6.108, 20.872], [3.782, 2.581, 14.519], [8.422, 9.526, 20.998], [7.56, 4.31, 12.52], [0.336, 10.39, 14.559], [10.233, 9.528, 12.396], [8.981, 6.862, 15.162], [8.49, 8.896, 13.947], [8.55, 7.835, 20.406], [8.108, 2.078, 13.799], [0.18, 7.504, 16.448], [10.236, 2.08, 16.278], [4.345, 3.695, 19.801], [1.071, 9.792, 20.567], [1.86, 2.092, 14.644], [7.433, 6.784, 13.266], [6.868, 8.624, 13.438], [4.948, 9.84, 15.322], [10.024, 3.492, 12.777], [6.051, 9.636, 16.548], [2.511, 6.132, 18.542], [1.704, 8.674, 15.204], [4.86, 6.421, 16.894], [3.009, 6.651, 12.273], [2.106, 0.782, 19.378], [6.923, 4.148, 19.578], [3.934, 5.715, 15.688]]}, "run_times": ["melt and quench of 2 cells with the learned potential PET-MAD, 64 runs (168 atoms): 2,280 to 5,525 s each on 4 vCPUs (AMD EPYC, Intel Xeon).", "r²SCAN relaxation, 128 runs (168 atoms): 89 to 735 s each on 16 vCPUs (AMD EPYC, Intel Xeon).", "HSE06 single point, 4 runs (168 atoms): 454 to 712 s each on 16 vCPUs (AMD EPYC)."]}